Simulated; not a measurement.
{"formula": "Cu2HgO4", "space_group": "I4_1/amd", "property": "surface energy and band edges", "of": {"face": "(1 0 3)", "termination": "half a plane of Cu, with 2 O at 0.65 Å beneath it as cut"}, "method": {"name": "r²SCAN on a slab", "program": "dft"}, "notes": ["The cut leaves half of one plane on each side, and a face that ends in a whole plane can have very different values.", "The cut breaks 3.6 Cu–O (1.83 Å) and 3.6 Hg–O (2.24 Å) bonds per nm², for the two new faces together.", "The slab is bare and stoichiometric. A learned potential (PET-OMat) chose its cut and starting positions, from which r²SCAN relaxed it, with its middle held.", "The values leave out spin–orbit coupling.", "The remaining notes are on the crystal's structure and ground state.", "r²SCAN binds monovalent Cu in oxides too weakly against divalent Cu and the metal, by about 0.1 eV for each Cu atom in our test against measurement. So it makes Cu₂O unstable against CuO and Cu, though the real one is stable.", "In our tests on oxides and fluorides of Cu or Ag that is beyond divalent, the gap in r²SCAN was typically 45 to 65% narrower than HSE06's, which may itself be too wide."], "caution": "Some of these results are doubtful; see the notes after them.", "values": {"surface_energy_J_per_m2": null, "ionisation_energy_eV": null, "electron_affinity_eV": null}, "structure": {"origin_choice": 2, "cell": {"a": 5.452, "c": 11.724}, "sites": [["Cu", "8c", 0, 0, 0], ["Hg", "4b", 0, 0.25, 0.375], ["O", "16h", 0, 0.0283, 0.7651]], "relaxed_in": "r²SCAN", "starting_structure": "a guess, made by putting other elements into another crystal's structure, and relaxing or resizing it with learned potentials", "slab": {"atoms": 168, "thickness_A": 19.1, "surface_cell": {"a": 10.42, "b": 10.9, "gamma": 74.8}}}, "ground_state": {"method": "r²SCAN", "program": "dft", "energy_above_hull_meV_per_atom": 40, "magnetic_order": "none"}, "notes_on_the_results": {"notes": ["More than 3.5 Å below the face, neighbouring atoms move 0.5 Å against each other as the slab relaxes, so it may no longer be a piece of this crystal. So its figures are unreliable, and none is given as a value.", "The remaining notes are on the crystal's structure and ground state.", "Another structure of this formula, one built by analogy with a form of Cu₂CdO₄, in space group I4_1/a, lies 40 meV per atom below the crystal."], "on_the_method": {"known_error": "None applies, since it gives no value."}}, "run_times": {"this_property": ["The learned potential PET-OMat, first guess at the structure, which DFT may not use (14 atoms): 8 s on 4 vCPUs (AMD EPYC).", "The learned potential PET-OMat, screening and relaxations of candidate slabs, 3 runs (at most 128 atoms): from 1.9 min (1 face) to 10 min (12 faces) on 16 vCPUs (AMD EPYC), summing to 14 min.", "r²SCAN single point, 25 runs: from 16 s (28 atoms, 96 k-points) to 15 min (168 atoms, 30 k-points, cell with vacuum) on 16 vCPUs (AMD EPYC), summing to 97 min.", "r²SCAN single point (14 atoms, 192 k-points): 30 s on 4 vCPUs (AMD EPYC).", "r²SCAN relaxation in a fixed cell, 13 runs (cell with vacuum): from 49 s (56 atoms, 9 k-points, 6 steps) to 17 min (168 atoms, 16 k-points, 10 steps) on 16 vCPUs (AMD EPYC), summing to 62 min.", "r²SCAN single point with band energies, 2 runs (cell with vacuum): 2.1 min (84 atoms, 16 k-points, bands at 16 k-points) and 5.4 min (168 atoms, 9 k-points, bands at 14 k-points) on 16 vCPUs (AMD EPYC).", "r²SCAN single point with band energies, 2 runs (14 atoms, bands at 1 k-point): 7 s (75 k-points) and 9 s (147 k-points) on 4 vCPUs (AMD EPYC).", "HSE06 single point with band energies (14 atoms, 75 k-points, bands at 3 k-points): 20 s on 16 vCPUs (AMD EPYC).", "HSE06 single point, 3 runs (cell with vacuum): from 3.3 min (56 atoms, 9 k-points) to 14 min (70 atoms, 8 k-points) on 16 vCPUs (AMD EPYC), summing to 29 min.", "Together these used 56 vCPU-hours.", "These runs were for 6 cuts of its faces together."]}}